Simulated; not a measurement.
{"property": "formation energy and charge levels of a defect in a 2D semiconductor or insulator", "host": "monolayer WSSe (Janus 2H)", "formula": "WSSe", "defect": "P on a site of S", "symbol": "P_S", "series": ["Atoms on a site of S, in monolayer WSSe, with what is put in changing", "Monolayers with P on the site of an anion, with the host changing"], "method": "Plane-wave PAW DFT in our DFT code, on a free-standing monolayer that repeats only in its plane, with no symmetry and no vibrations. r²SCAN+rVV10 made 52 rough relaxations in a cell of 48 sites at one k-point, from different sites, remade bonds, random moves and net spins, and from the lowest neutral shapes among 120 relaxations in the learned potential PET-MAD and in another. r²SCAN+rVV10 relaxed the lowest few at each charge in the main cell of 108 sites at Γ, and HSE06, which has no dispersion here, relaxed the lowest few of those, and each charge's shape at the next. r²SCAN+rVV10 also tried HSE06's lowest. rev-vdW-DF2 relaxed only r²SCAN+rVV10's lowest, or failing that HSE06's. Each of these three functionals has its own lattice, which is held. Forces were brought under 0.025 eV/Å. The charges from −2 to +2 were tried. The screened hybrid is a single point on HSE06's structure. It is r²SCAN with a share of exact exchange that follows the sheet's calculated screening, from 7% at short range to 100% at long range. Spin–orbit coupling is only in the values that name it, which are single points with any moment along the normal. Each listed charge's lowest state in the main cell was tested by our DFT code's search for lower electronic states. A charged cell is corrected to a lone defect by our own form of the dielectric-slab correction (after Komsa and others, Phys. Rev. X 4, 031044), with r²SCAN+rVV10's static polarisabilities and the far atoms' potentials.", "lab_check_and_known_error": "This kind missed its lab check for levels, sites and ionisation energies, and passed it for the type of doping. The levels were measured by tunnelling in Mo and W dichalcogenides on substrates, while these sheets are free, and are themselves uncertain by 0.1 to 0.35 eV. With spin–orbit shifts added, HSE06's one-electron levels missed 21 measured depths by 0.30 eV on average (14% of the gap, against a mark of 10%), mostly by being shallower, and ordered 87% of clearly different pairs rightly. Its charge transition levels missed 12 by 0.29 eV (15%), the screened hybrid's by 0.27 (14%), and both ordered only 55% rightly. HSE06 had the measured type of doping in 24 of 26 cases, and the site, shape or spin in 10 of 14, some of them measured on thicker crystals, and two hosts' ionisation energies missed by 3% on average. Before doubtful measurements were set aside those were 25 of 29, 10 of 15 and, for three hosts, 6%. No formation energy was checked against a measurement. In r²SCAN+rVV10, and mostly in Mo and W dichalcogenides, a cell about twice as large moved formation energies and levels by 0.02 eV on average (under 1% of the mean energy or gap), though a shallow carrier's can move by 0.2. In that functional VASP repeated 49 formation energies to 0.02 eV on average (0.7% of their mean size), and 99 levels to under 0.01 eV (0.3% of the gap). In 59 cases from across this kind, a search with three times the starts found an HSE06 state that was over 0.1 eV lower (4% of a typical gap) at 10 of 195 charges, by up to 0.85 eV, though at none in a Mo or W dichalcogenide.", "definitions": "A defect counts as named while its guests stay near their sites and no other atom leaves its own by most of a bond. Other defects of the same atoms, such as swaps, weren't searched in full. Charge transition levels are thermodynamic, between the lowest shapes and spins found at each charge, and include the weakly screened energy of charging a sheet in vacuum. Of the band gaps, only the screened hybrid's and G₀W₀'s have that energy too, so a level just beyond another method's edge (a negative depth) can be inside a free sheet's gap. The screened hybrid's depths can be a few tenths of an eV too large, as its gap is mostly wider than G₀W₀'s and lacks spin–orbit coupling. A substrate or a dielectric would narrow the gap, and make donors and acceptors shallower. A carrier spreads over the cell if its mean weight on the outer half of the atoms is over 60% of that on all. A charge that is only such a carrier isn't counted, and a method that doesn't hold a charge has no value for its levels. A defect that is positive at mid-gap acts as a donor, and one that is negative as an acceptor, while a neutral one may still be a deep trap. There two charges are given where a level lies within 0.1 eV, and a neutral defect's spread carrier counts as given up. The screening length is 2π times the in-plane polarisability. One-electron levels are Kohn–Sham eigenvalues above that method's valence band, aligned by the far atoms with no charge correction. They're among the ten bands on either side of the last filled one, less those that spread over the cell. Without spin or spin–orbit coupling each holds two electrons. HSE06's solid reservoirs have r²SCAN+rVV10's cells, which are scaled to its own minimum unless they hold layers, chains or molecules. In a limit that is rich in one of the host's elements, the monolayer sets the other's, and no further compound is considered. A method in which the monolayer is unstable against its elements has no such limits. Heights count from the bent sheet, and nearest atoms are in Å from the defect's middle, with z along the normal. Moments are Hirshfeld's. A small v is a vacancy.", "notes": ["At the charge +2, r²SCAN+rVV10 didn't hold a further hole at the defect.", "At the charge -2, r²SCAN+rVV10 didn't hold a further electron at the defect."], "host_values": {"vacuum": "Energies count from the mean of the two faces' vacuum levels. In HSE06 that of the S face, at positive z, lies 0.74 eV above the Se face's.", "lattice_constants_Å": {"HSE06": [3.222], "r²SCAN+rVV10": [3.234], "rev-vdW-DF2": [3.238]}, "bonds_in_HSE06_Å": {"W–S": [2.41], "W–Se": [2.52]}, "band_gap_eV": {"HSE06": 2.24, "screened hybrid": 2.76, "r²SCAN+rVV10": 1.85, "rev-vdW-DF2": 1.74, "r²SCAN+rVV10 with spin–orbit coupling": 1.58, "G₀W₀ from r²SCAN, on HSE06's structure": 2.54}, "valence_band_from_the_vacuum_eV": {"HSE06": -5.82, "screened hybrid": -6.12, "r²SCAN+rVV10": -5.67, "rev-vdW-DF2": -5.64, "r²SCAN+rVV10 with spin–orbit coupling": -5.43}, "static_screening_length_in_r²SCAN+rVV10_Å": 41.2, "formation_energy_eV_per_formula_unit": {"HSE06": -2.31, "r²SCAN+rVV10": -2.05, "rev-vdW-DF2": -1.95}}, "formation_energy_when_neutral_eV": {"from black P and α-S": {"HSE06": 2.04, "r²SCAN+rVV10": 2.01, "rev-vdW-DF2": 1.95}}, "charge_with_the_Fermi_level_at_mid_gap": {"HSE06": "-1", "screened hybrid": "-1", "r²SCAN+rVV10": "-1", "rev-vdW-DF2": "-1"}, "charges_stable_within_the_gap": {"HSE06": [0, -1], "screened hybrid": [0, -1]}, "charge_transition_levels": [{"transition": "(+1/0)", "caution": "Some of these results are doubtful; see the notes after them.", "from_the_vacuum_eV": {"HSE06": -6.16, "screened hybrid": -6.14, "r²SCAN+rVV10": -6.01, "rev-vdW-DF2": -6.01}, "above_the_valence_band_eV": {"HSE06": -0.34, "screened hybrid": -0.03, "r²SCAN+rVV10": -0.34, "rev-vdW-DF2": -0.38}, "below_the_conduction_band_eV": {"HSE06": 2.58, "screened hybrid": 2.79, "r²SCAN+rVV10": 2.19, "rev-vdW-DF2": 2.12}, "notes_on_the_results": {"caution": ["At the charge +1 the carrier is lower when spread over the cell in HSE06 and r²SCAN+rVV10, where a higher state that holds it is counted."]}}, {"transition": "(0/-1)", "from_the_vacuum_eV": {"HSE06": -5.05, "screened hybrid": -5.05, "r²SCAN+rVV10": -5.02, "rev-vdW-DF2": -5.08, "r²SCAN+rVV10 with spin–orbit coupling": -5.0}, "above_the_valence_band_eV": {"HSE06": 0.76, "screened hybrid": 1.06, "r²SCAN+rVV10": 0.65, "rev-vdW-DF2": 0.56, "r²SCAN+rVV10 with spin–orbit coupling": 0.42}, "below_the_conduction_band_eV": {"HSE06": 1.48, "screened hybrid": 1.7, "r²SCAN+rVV10": 1.2, "rev-vdW-DF2": 1.18, "r²SCAN+rVV10 with spin–orbit coupling": 1.16}}], "agreement_of_the_methods": "HSE06, r²SCAN+rVV10 and rev-vdW-DF2 agree on the sign of the formation energy from the elements, and span 0.09 eV, or 4% of the largest. HSE06, screened hybrid, r²SCAN+rVV10 and rev-vdW-DF2 agree on its charge at mid-gap. From the vacuum, the 4 functionals' (+1/0) levels span 0.15 eV, or 7% of HSE06's gap. From the vacuum, the 4 functionals' (0/-1) levels span 0.06 eV, or 3% of HSE06's gap.", "states": [{"charge": 1, "method": "HSE06", "net_spin_μB": 0, "structure": "One P lies 0.13 Å inwards from a site of S, with 3 W at 2.34 Å.", "Bader_charges_e": ["P -0.49"], "one_electron_levels_in_the_gap_eV": {"HSE06": ["0.29: empty, 47% on W, 24% on P, 20% on S, 9% on Se"]}, "charge_correction_eV": 0.77, "nearest_atoms": ["P 0.00 0.00 1.53", "W 0.00 -1.90 0.16", "W 1.65 0.95 0.16", "W -1.65 0.95 0.16", "Se 0.00 0.00 -1.52", "S 1.63 2.85 1.64", "S -1.65 -2.83 1.64", "S -1.63 2.85 1.64", "S 1.65 -2.84 1.64", "S 3.28 -0.02 1.64", "S -3.28 -0.02 1.64"]}, {"charge": 0, "method": "HSE06", "net_spin_μB": 1, "structure": "One P lies 0.06 Å inwards from a site of S, with 3 W at 2.38 Å.", "largest_moments_μB": ["P 0.40", "W 0.08", "W 0.08", "W 0.08"], "Bader_charges_e": ["P -0.51"], "one_electron_levels_in_the_gap_eV": {"HSE06": ["0.69: down, empty, 40% on W, 34% on P, 17% on S, 8% on Se"], "r²SCAN+rVV10 with spin–orbit coupling": ["0.13: empty"]}, "nearest_atoms": ["P 0.00 0.00 1.57", "W 0.00 -1.89 0.11", "W -1.63 0.94 0.11", "W 1.63 0.94 0.11", "Se 0.00 0.00 -1.57", "S -1.62 2.82 1.63", "S 1.63 -2.81 1.62", "S 3.25 -0.01 1.63", "S -3.25 -0.01 1.62", "S 1.62 2.82 1.63", "S -1.63 -2.81 1.62"]}, {"charge": -1, "method": "HSE06", "net_spin_μB": 0, "structure": "One P lies 0.07 Å outwards from a site of S, with 3 W at 2.44 Å.", "Bader_charges_e": ["P -0.57"], "one_electron_levels_in_the_gap_eV": {"HSE06": ["0.15: filled, 48% on W, 25% on P, 19% on S, 8% on Se"], "r²SCAN+rVV10 with spin–orbit coupling": ["0.02 (×2): filled"]}, "charge_correction_eV": 0.78, "nearest_atoms": ["P 0.00 0.00 1.67", "W 0.00 -1.85 0.07", "W -1.60 0.92 0.07", "W 1.60 0.92 0.07", "S -1.61 2.78 1.60", "S 1.61 -2.78 1.60", "S -3.21 0.00 1.60", "S -1.61 -2.78 1.60", "S 3.21 0.00 1.60", "S 1.61 2.78 1.60", "Se 0.00 0.00 -1.63"]}], "run_times": ["r²SCAN+rVV10 single point in our DFT code (48 atoms): 16 s on 4 vCPUs (AMD EPYC).", "r²SCAN+rVV10 rough relaxations of the search, up to eight in turn, in our DFT code, 13 runs (48 atoms): 57 to 1,795 s each on 4 vCPUs (AMD EPYC, Intel Xeon).", "relaxations with a learned potential, and not DFT (48 atoms): 6 s on one shared H100.", "relaxations with the learned potential PET-MAD, and not DFT (48 atoms): 86 s on 16 vCPUs (AMD EPYC).", "r²SCAN+rVV10 single point in our DFT code, 5 runs (108 atoms): 33 to 65 s each on 16 vCPUs (AMD EPYC, Intel Xeon).", "r²SCAN+rVV10 relaxation in our DFT code, 6 runs (108 atoms): 52 to 342 s each on 16 vCPUs (AMD EPYC, Intel Xeon).", "HSE06 single point in our DFT code (108 atoms): 14 s on one H200.", "HSE06 relaxation in our DFT code, 6 runs (108 atoms): 12 to 22 s each on one H100.", "HSE06 search for a lower electronic state in our DFT code, 3 runs (108 atoms): 39 to 64 s each on one H100.", "r²SCAN+rVV10 search for a lower electronic state in our DFT code, 3 runs (108 atoms): 184 to 1,467 s each on 16 vCPUs (AMD EPYC, Intel Xeon).", "screened hybrid single point in our DFT code (108 atoms): 34 s on one H200.", "screened hybrid single point with a search for a lower electronic state in our DFT code, 3 runs (108 atoms): 41 to 81 s each on one H100.", "rev-vdW-DF2 single point in our DFT code (108 atoms): 26 s on 16 vCPUs (AMD EPYC).", "rev-vdW-DF2 relaxation with a search for a lower electronic state in our DFT code, 3 runs (108 atoms): 101 to 312 s each on 16 vCPUs (AMD EPYC, Intel Xeon).", "r²SCAN+rVV10 spin–orbit single point in our DFT code (108 atoms): 15 s on one H200.", "r²SCAN+rVV10 spin–orbit single point with a search for a lower electronic state in our DFT code, 3 runs (108 atoms): 21 to 31 s each on one H100."]}